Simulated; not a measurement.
{"material": "amorphous SiO₂/largely crystalline HfO₂ with an oxide layer of 75% Sc and 25% Ti", "family": "dipole layers between amorphous silica and largely crystalline hafnia", "design": {"dopant": "Ti", "codopant": "Sc", "share": 75}, "added_cations_1e14_per_cm2": {"Sc": 5.44, "Ti": 1.81}, "method": "Learned potentials made this structure. NEP89 quenched the two films, and PET-MAD relaxed them, and then, with every mass set to 25 u, melted the middle of the stack at 5000 K, held it at 3200 K for 4.5 ps, cooled it to 1400 K in 9 ps and then to 100 K, and relaxed it. r²SCAN at 500 eV (PAW, Γ point, dipole correction) then relaxed it for up to 12 steps, towards 0.12 eV/Å. Atoms tagged 0 stayed where the potentials put them, and those tagged 2 moved as one body. The undoped stacks' and crystalline oxides' values were calculated beforehand in the DFT code, with the same PAW files. A threshold shift is the vacuum step of a blank, which is the same stack with a layer of HfO₂, less this stack's.", "check_against_measurements": "This method missed its check: for six elements, differences between mean shifts were 0.32 V off, where 0.25 was allowed and predicting no change gives 0.44. That supports a large change's direction, and not its size. The other quantities are unchecked. Measured with Sc alone, in other stacks: −0.05 V for a whole film of its oxide, with fixed charge taken out (Adachi et al., ECS Transactions 11(4), 157, 2007). Measured with Ti alone, in other stacks: about +0.25 V for 1 nm of its oxide (Maeng et al., Applied Physics Letters 96, 082905, 2010).", "limits": "There is no silicon channel, gate metal or fixed charge, and the layer was put at the interface by hand. The potentials have no explicit long-range electrostatics. PET-MAD's energies favour large dipoles more than r²SCAN's do, so it probably exaggerates differences between layers. The slab's free faces can set its gap. The melt's height is fixed by an assumed volume for each oxide, which the added thickness mostly repeats.", "note": "This is one small glass. Its step scatters from glass to glass by 0.6 to 1.2 V, depending on the layer, so only the mean of many is a prediction. A state's shares are as the DFT code divides it among the atoms, and another division would give other shares.", "zero_of_the_shifts": "The blank only adds HfO₂ to HfO₂, which should shift nothing, yet its vacuum step lies 0.26 ± 0.05 V from that of the stack with no layer, for an unknown cause. So the zero of these shifts is unsure by about that much, and those from the blank were mostly more negative than the measured ones. This layer's mean shift is negative from the blank and positive from the stack with no layer, so the calculation doesn't show which way it moves a threshold.", "threshold_shift_of_all_cells_V": {"mean": -0.134, "standard_error": 0.06, "cells": 128, "mean_from_the_stack_with_no_layer": 0.131}, "r2SCAN": {"vacuum_step_hafnia_less_silica_eV": -0.813, "slab_gap_eV": 3.371, "highest_filled_state_shares": {"O": 0.95, "Si": 0.0, "Hf": 0.05, "Ti": 0.0, "Sc": 0.0}, "lowest_empty_state_shares": {"O": 0.21, "Si": 0.0, "Hf": 0.05, "Ti": 0.69, "Sc": 0.06}, "threshold_shift_V": -0.649, "largest_force_left_eV_per_angstrom": 0.099, "dopants": {"Sc": {"effective_coordination_number": 4.56, "oxygen_bond_angstrom": 2.056, "share_of_its_oxygens_on_Si": 0.52, "share_of_its_oxygens_on_Hf": 0.48}, "Ti": {"effective_coordination_number": 4.89, "oxygen_bond_angstrom": 1.911, "share_of_its_oxygens_on_Si": 0.33, "share_of_its_oxygens_on_Hf": 0.56}}, "Si_O_Si_bridges": 40, "oxygens_on_one_Si": 16, "O_O_bonds": 0}, "structure_from_the_learned_potentials": {"cell_angstrom": [10.5, 10.5, 29.0], "elements": "O Si O O O O O O O O O O O Si Si Si O O Si Si O O O O Si Si O Si Si O Si O Si O O O O Si O Si Si O O O Si O O O O O Si O O O O O O O Si O Si O Si O O Si Si Si Si O O O Hf O O Hf Hf O O O O O O O O O O O O Hf O O O Hf O Hf O O O O O O Hf O Hf O O Hf Hf Hf O O Hf O O O Hf Hf O O O O Hf O Hf Hf O Hf O Hf O Hf O O Hf Hf O O O Hf O O O Hf O Ti Sc O Sc Sc O O Sc O Ti O O O O O O O O Sc Sc", "tags": "011001110001000011001101111100011001001110000010100101100001111000110011111211222221112122211112112122211122112122221122112121221122211222111212111111111111111111111", "positions_angstrom": [[9.02, 7.674, 6.244], [8.658, 7.072, 14.166], [3.314, 7.134, 10.895], [6.569, 7.898, 8.854], [5.704, 0.952, 7.896], [9.751, 3.484, 15.783], [9.012, 5.738, 15.026], [9.667, 1.736, 10.8], [7.184, 9.766, 6.306], [5.627, 4.313, 5.678], [6.888, 3.154, 7.563], [1.607, 1.02, 13.985], [9.786, 10.264, 6.204], [10.114, 6.482, 6.582], [3.222, 9.884, 6.524], [6.782, 3.162, 5.935], [9.587, 6.903, 12.835], [8.767, 7.592, 10.386], [4.653, 4.762, 6.944], [9.652, 3.538, 6.219], [5.712, 6.264, 10.609], [0.773, 6.831, 10.781], [3.261, 10.345, 8.076], [5.843, 2.602, 9.965], [4.767, 7.139, 11.645], [2.161, 6.407, 10.036], [2.586, 1.965, 9.5], [10.004, 7.598, 11.451], [9.175, 4.836, 8.841], [6.327, 1.685, 5.444], [5.993, 0.391, 6.372], [7.104, 7.182, 13.886], [1.649, 0.464, 15.555], [0.166, 2.249, 6.077], [3.303, 5.57, 6.519], [9.743, 3.351, 12.923], [5.41, 5.811, 7.91], [2.508, 6.942, 6.936], [7.061, 2.349, 15.75], [5.147, 2.297, 11.424], [7.8, 8.663, 9.609], [2.224, 7.022, 8.529], [3.272, 8.268, 6.444], [9.987, 6.098, 8.174], [8.67, 9.215, 6.735], [1.891, 0.118, 5.903], [5.372, 8.668, 11.838], [4.352, 3.371, 7.78], [1.823, 4.307, 15.047], [10.084, 5.055, 5.772], [0.534, 0.724, 6.606], [9.724, 4.332, 10.288], [1.067, 7.062, 6.225], [1.267, 3.077, 11.504], [5.956, 2.65, 12.783], [8.748, 9.251, 8.356], [8.274, 3.358, 5.363], [9.363, 3.619, 7.802], [5.638, 2.512, 8.369], [3.832, 3.253, 11.42], [4.801, 10.022, 12.594], [4.587, 6.489, 13.099], [10.123, 3.175, 11.377], [4.597, 10.316, 5.804], [0.81, 0.624, 8.236], [6.348, 6.304, 9.11], [2.516, 3.272, 10.494], [10.24, 8.631, 16.134], [2.168, 0.381, 9.126], [7.698, 5.417, 9.105], [7.808, 9.996, 10.476], [2.347, 4.78, 9.864], [6.969, 7.15, 18.366], [6.855, 6.244, 16.567], [7.296, 8.694, 19.779], [1.96, 0.628, 23.204], [2.01, 10.11, 19.54], [3.916, 6.491, 16.186], [3.709, 7.027, 23.636], [3.709, 9.834, 23.577], [7.208, 9.836, 23.585], [7.21, 1.777, 23.635], [3.709, 4.584, 23.582], [2.702, 3.197, 17.679], [7.102, 3.258, 19.977], [5.491, 8.64, 17.851], [8.949, 4.631, 21.628], [9.009, 6.644, 18.354], [8.958, 7.352, 21.821], [8.958, 0.63, 23.207], [5.458, 9.879, 21.623], [4.24, 2.363, 15.575], [0.403, 4.619, 17.823], [5.505, 10.004, 19.384], [0.163, 8.793, 19.995], [1.959, 5.879, 23.209], [7.197, 5.762, 19.796], [10.345, 9.169, 11.798], [8.948, 9.88, 21.623], [8.4, 3.777, 17.86], [7.207, 4.587, 23.59], [5.458, 4.631, 21.628], [5.46, 0.629, 23.208], [3.659, 3.756, 20.056], [5.479, 4.528, 19.557], [3.799, 8.755, 19.94], [3.709, 1.775, 23.634], [0.21, 3.215, 22.109], [7.045, 2.132, 18.199], [1.82, 4.481, 19.449], [1.957, 4.626, 21.626], [5.62, 4.502, 15.015], [3.711, 8.465, 22.106], [1.96, 2.1, 21.817], [5.459, 7.352, 21.823], [1.956, 9.875, 21.622], [0.447, 7.308, 18.612], [9.05, 4.933, 19.526], [0.207, 9.834, 23.574], [0.21, 7.027, 23.634], [8.817, 1.191, 17.823], [0.096, 3.304, 19.865], [0.21, 8.464, 22.105], [0.498, 7.218, 16.48], [7.209, 3.22, 22.112], [9.087, 10.208, 19.302], [7.211, 7.028, 23.637], [3.71, 3.216, 22.108], [0.279, 5.916, 20.067], [5.522, 6.429, 14.858], [0.211, 1.776, 23.634], [8.958, 5.881, 23.212], [5.462, 2.102, 21.823], [5.379, 3.405, 17.872], [3.712, 7.566, 17.93], [5.46, 5.88, 23.213], [8.959, 2.104, 21.821], [0.208, 4.585, 23.58], [1.991, 8.742, 18.087], [10.288, 2.561, 17.693], [2.939, 0.377, 16.515], [1.959, 7.349, 21.819], [3.585, 0.804, 19.198], [7.209, 8.469, 22.109], [2.332, 6.241, 18.627], [3.877, 1.703, 17.473], [9.719, 10.482, 10.198], [9.641, 9.088, 17.589], [0.542, 2.848, 14.337], [0.293, 5.274, 15.935], [5.534, 0.228, 13.896], [0.705, 1.595, 16.199], [1.599, 10.101, 12.473], [5.557, 0.813, 17.718], [5.757, 2.012, 14.532], [3.301, 9.543, 13.018], [7.229, 0.652, 19.639], [5.03, 6.306, 18.79], [9.121, 8.395, 15.011], [1.652, 10.182, 10.444], [0.419, 0.769, 19.104], [0.878, 9.55, 15.434], [4.713, 0.72, 11.465], [3.628, 4.251, 16.036], [7.718, 4.356, 15.929]]}, "structure_after_r2SCAN": {"cell_angstrom": [10.5, 10.5, 29.0], "elements": "O Si O O O O O O O O O O O Si Si Si O O Si Si O O O O Si Si O Si Si O Si O Si O O O O Si O Si Si O O O Si O O O O O Si O O O O O O O Si O Si O Si O O Si Si Si Si O O O Hf O O Hf Hf O O O O O O O O O O O O Hf O O O Hf O Hf O O O O O O Hf O Hf O O Hf Hf Hf O O Hf O O O Hf Hf O O O O Hf O Hf Hf O Hf O Hf O Hf O O Hf Hf O O O Hf O O O Hf O Ti Sc O Sc Sc O O Sc O Ti O O O O O O O O Sc Sc", "tags": "011001110001000011001101111100011001001110000010100101100001111000110011111211222221112122211112112122211122112122221122112121221122211222111212111111111111111111111", "positions_angstrom": [[9.02, 7.674, 6.244], [8.559, 6.709, 13.923], [3.299, 7.168, 10.832], [6.569, 7.898, 8.854], [5.704, 0.952, 7.896], [9.74, 3.097, 15.468], [8.963, 5.368, 14.739], [9.733, 1.719, 10.475], [7.184, 9.766, 6.306], [5.627, 4.313, 5.678], [6.888, 3.154, 7.563], [1.65, 0.667, 13.686], [9.786, 10.264, 6.204], [10.114, 6.482, 6.582], [3.222, 9.884, 6.524], [6.782, 3.162, 5.935], [9.54, 6.615, 12.631], [8.747, 7.531, 10.294], [4.653, 4.762, 6.944], [9.652, 3.538, 6.219], [5.667, 6.138, 10.558], [0.776, 6.74, 10.712], [3.261, 10.345, 8.076], [5.803, 2.544, 9.954], [4.749, 7.029, 11.576], [2.182, 6.356, 10.007], [2.571, 1.941, 9.531], [9.972, 7.455, 11.348], [9.175, 4.836, 8.841], [6.327, 1.685, 5.444], [5.993, 0.391, 6.372], [7.009, 6.756, 13.621], [1.618, 0.061, 15.241], [0.166, 2.249, 6.077], [3.303, 5.57, 6.519], [9.579, 3.062, 12.764], [5.41, 5.811, 7.91], [2.508, 6.942, 6.936], [7.068, 1.961, 15.576], [5.122, 2.113, 11.371], [7.79, 8.656, 9.605], [2.224, 7.022, 8.529], [3.272, 8.268, 6.444], [9.987, 6.098, 8.174], [8.67, 9.215, 6.735], [1.891, 0.118, 5.903], [5.476, 8.498, 11.72], [4.352, 3.371, 7.78], [1.78, 3.867, 14.711], [10.084, 5.055, 5.772], [0.534, 0.724, 6.606], [9.735, 4.346, 10.276], [1.067, 7.062, 6.225], [1.222, 3.063, 11.526], [6.063, 2.391, 12.634], [8.748, 9.251, 8.356], [8.274, 3.358, 5.363], [9.363, 3.619, 7.802], [5.638, 2.512, 8.369], [3.81, 3.077, 11.501], [4.867, 9.819, 12.485], [4.46, 6.286, 12.954], [10.082, 3.084, 11.251], [4.597, 10.316, 5.804], [0.81, 0.624, 8.236], [6.348, 6.304, 9.11], [2.515, 3.22, 10.558], [10.205, 8.253, 15.776], [2.168, 0.381, 9.126], [7.698, 5.417, 9.105], [7.841, 9.961, 10.502], [2.422, 4.732, 9.91], [6.898, 6.681, 18.053], [6.804, 5.74, 16.26], [7.168, 8.183, 19.464], [1.895, 0.121, 22.814], [1.968, 9.627, 19.166], [3.842, 5.969, 15.889], [3.644, 6.52, 23.246], [3.644, 9.327, 23.186], [7.142, 9.329, 23.194], [7.145, 1.27, 23.244], [3.644, 4.078, 23.191], [2.544, 2.735, 17.367], [7.003, 2.745, 19.591], [5.441, 8.163, 17.464], [8.884, 4.124, 21.238], [8.942, 6.242, 18.013], [8.893, 6.846, 21.43], [8.893, 0.124, 22.816], [5.392, 9.372, 21.232], [4.14, 1.925, 15.291], [0.34, 4.29, 17.461], [5.47, 9.517, 19.01], [0.128, 8.322, 19.616], [1.894, 5.372, 22.818], [7.138, 5.261, 19.434], [10.326, 8.998, 11.745], [8.883, 9.373, 21.232], [8.363, 3.353, 17.533], [7.142, 4.08, 23.2], [5.393, 4.124, 21.237], [5.395, 0.123, 22.818], [3.598, 3.275, 19.68], [5.414, 4.04, 19.187], [3.739, 8.261, 19.547], [3.644, 1.268, 23.244], [0.145, 2.709, 21.718], [7.01, 1.656, 17.816], [1.773, 4.036, 19.088], [1.892, 4.12, 21.236], [5.557, 4.0, 14.701], [3.646, 7.958, 21.715], [1.895, 1.594, 21.426], [5.394, 6.845, 21.433], [1.891, 9.369, 21.231], [0.397, 6.841, 18.232], [9.013, 4.515, 19.17], [0.142, 9.328, 23.184], [0.145, 6.52, 23.244], [8.827, 0.796, 17.502], [0.041, 2.864, 19.46], [0.145, 7.957, 21.714], [0.45, 6.83, 16.084], [7.144, 2.714, 21.721], [9.103, 9.79, 18.944], [7.146, 6.522, 23.246], [3.645, 2.709, 21.718], [0.226, 5.481, 19.725], [5.469, 5.93, 14.626], [0.146, 1.269, 23.243], [8.893, 5.374, 22.821], [5.396, 1.596, 21.432], [5.24, 2.894, 17.525], [3.656, 7.105, 17.597], [5.395, 5.373, 22.822], [8.894, 1.597, 21.43], [0.143, 4.078, 23.189], [1.941, 8.284, 17.695], [10.263, 2.18, 17.339], [2.862, -0.058, 16.242], [1.894, 6.843, 21.428], [3.558, 0.331, 18.884], [7.144, 7.963, 21.718], [2.286, 5.793, 18.29], [3.838, 1.263, 17.203], [9.769, 10.392, 10.151], [9.652, 8.708, 17.237], [0.507, 2.435, 14.002], [0.267, 4.884, 15.557], [5.643, -0.011, 13.746], [0.611, 1.148, 15.84], [1.702, 9.65, 12.353], [5.496, 0.344, 17.359], [5.746, 1.761, 14.358], [3.431, 9.236, 12.972], [7.2, 0.137, 19.225], [4.97, 5.832, 18.452], [8.984, 8.046, 14.759], [1.644, 10.083, 10.386], [0.402, 0.317, 18.79], [0.834, 9.151, 15.001], [4.662, 0.536, 11.375], [3.519, 3.788, 15.753], [7.75, 3.938, 15.625]]}, "run_times": ["melt and quench of 2 cells with the learned potential PET-MAD, 64 runs (165 atoms): 2,443 to 5,454 s each on 4 vCPUs (AMD EPYC, Intel Xeon).", "r²SCAN relaxation, 128 runs (165 atoms): 82 to 1,142 s each on 16 vCPUs (AMD EPYC, Intel Xeon).", "HSE06 single point, 4 runs (165 atoms): 401 to 666 s each on 16 vCPUs (AMD EPYC)."]}